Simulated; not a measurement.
{"material": "Rh(001) on TeO₂(100) (paratellurite structure)", "family": "metal films on ceramics with which they would react", "design": {"metal": "Rh(001)", "substrate": "TeO2(100)"}, "interface": "Rh(001) on TeO₂(100) (paratellurite structure)", "metal_structure": "fcc", "model": "A clean film on a clean face, at 0 K. It is strained to a common cell with at least six of its atoms to a layer, and never to a smaller one or a multiple of that, even where the two lattices match, so it usually meets the face at many different sites. The work of adhesion is the work to part them, or twice the metal's surface energy if that is less. The contact angle follows from it by the Young–Dupré equation.", "method": "r²SCAN+rVV10 with PAW at 450 eV, in the DFT code. The learned potential PET-MAD searched for the face's reconstruction and the film's placing, and DFT relaxed the lowest that it found, with the ceramic's lower half held and the film's outer layers rigid. There is no dipole correction. Each material's crystal and surface energy, and an insulator's band edges, were calculated once beforehand, and aren't among this design's timed runs.", "check_against_measurements": {"summary": "This method failed its check. On 45 pairs that would react, changes in the work of adhesion were 1.3 J/m² from those of liquid drops, mostly read at second hand, where 0.45 was allowed and predicting none gives 0.94. Under half of the large changes had the right sign. The drops' works were divided by 0.78, for temperature. A real drop lies on the products of its reaction, while this film lies on the unreacted crystal. The angle was not scored, and the height and any barrier are unchecked.", "properties": {}}, "work_of_adhesion_J_per_m2": 1.17, "work_to_part_J_per_m2": 1.17, "work_to_part_before_sides_relax_J_per_m2": 1.97, "work_to_part_by_PET_MAD_J_per_m2": 0.71, "given_back_as_sides_relax_J_per_m2": {"film": 0.26, "ceramic": 0.54}, "contact_angle_degrees": 128, "metal_surface_energy_J_per_m2": 3.08, "ceramic_surface_energy_mean_of_both_faces_J_per_m2": 0.66, "first_layer_above_highest_ceramic_atom_angstrom": 1.71, "first_layer_to_nearest_ceramic_atom": {"Rh–Te": {"least_angstrom": 2.44, "mean_angstrom": 3.11, "film_atoms": 16, "film_atoms_near_the_least": 7, "near_means_within_angstrom": 0.35}, "Rh–O": {"least_angstrom": 1.95, "mean_angstrom": 2.88, "film_atoms": 16, "film_atoms_near_the_least": 5, "near_means_within_angstrom": 0.35}}, "in_the_top_angstrom_of_a_cell_of_the_bare_face": "1 Te and 3 O", "area_angstrom2": 109.6, "film_principal_strains": [0.0071, -0.0521], "angle_as_laid_between_film_shortest_in_plane_bond_and_face_shortest_repeat_degrees": 46.7, "k_mesh": [3, 2, 1], "electron_barrier_with_HSE06_edges_eV": 2.15, "ceramic_HSE06_gap_on_its_mesh_eV": 4.25, "barrier_range_over_the_middle_atoms_eV": 0.51, "barrier_definition": "The bulk's HSE06 conduction edge, lined up on the electrostatic potential at the slab's middle atoms, less the slab's r²SCAN+rVV10 Fermi level. The range is the span of those atoms' line-ups. That span is between single sites of a thin, relaxed slab, and isn't the mean's error. In 173 test designs the innermost atoms alone moved the mean by at most about 0.25 eV.", "bulk_HSE06_and_r2SCAN_edges_seconds_on_16_CPUs": 32, "crystals": ["TeO₂ is indexed in P41212, with a = 4.788 Å, c = 7.630 Å, as DFT relaxed it. It started from the Crystallography Open Database's entry 1530871, which PET-MAD relaxed first."], "structure_relaxed_by_PET_MAD": {"cell_angstrom": [[0.0, 7.63, 0.0], [-14.363, 0.0, 0.0], [0.0, 0.0, 28.028]], "elements": ["Te", "Te", "Te", "O", "O", "O", "O", "O", "O", "O", "O", "O", "O", "O", "O", "Te", "Te", "Te", "Te", "Te", "Te", "O", "O", "O", "O", "O", "O", "O", "O", "O", "O", "O", "O", "Te", "Te", "Te", "Te", "Te", "Te", "O", "O", "O", "O", "O", "O", "O", "O", "O", "O", "O", "O", "Te", "Te", "Te", "Te", "Te", "Te", "O", "O", "O", "O", "O", "O", "O", "O", "O", "O", "O", "O", "Te", "Te", "Te", "Rh", "Rh", "Rh", "Rh", "Rh", "Rh", "Rh", "Rh", "Rh", "Rh", "Rh", "Rh", "Rh", "Rh", "Rh", "Rh", "Rh", "Rh", "Rh", "Rh", "Rh", "Rh", "Rh", "Rh", "Rh", "Rh", "Rh", "Rh", "Rh", "Rh", "Rh", "Rh", "Rh", "Rh", "Rh", "Rh", "Rh", "Rh", "Rh", "Rh", "Rh", "Rh", "Rh", "Rh", "Rh", "Rh", "Rh", "Rh", "Rh", "Rh", "Rh", "Rh", "Rh", "Rh", "Rh", "Rh", "Rh", "Rh", "Rh", "Rh", "Rh", "Rh", "Rh", "Rh"], "positions_angstrom": [[-7.308, 5.615, 5.5], [-2.52, 5.615, 5.5], [-12.095, 5.615, 5.5], [-8.778, 4.493, 5.656], [-3.99, 4.493, 5.656], [-13.566, 4.493, 5.656], [-5.55, 2.267, 6.436], [-0.762, 2.267, 6.436], [-10.338, 2.267, 6.436], [-7.94, 7.189, 6.24], [-3.152, 7.189, 6.24], [-12.727, 7.189, 6.24], [-6.291, 5.097, 7.035], [-1.504, 5.097, 7.035], [-11.079, 5.097, 7.035], [-4.956, 3.647, 7.432], [-0.168, 3.647, 7.432], [-9.743, 3.647, 7.432], [-9.478, 0.07, 7.74], [-4.69, 0.07, 7.74], [-14.266, 0.07, 7.74], [-8.326, 1.454, 8.291], [-3.539, 1.454, 8.291], [-13.114, 1.454, 8.291], [-6.445, 3.333, 8.88], [-1.657, 3.333, 8.88], [-11.232, 3.333, 8.88], [-8.85, 6.246, 8.774], [-4.062, 6.246, 8.774], [-13.637, 6.246, 8.774], [-5.94, 0.489, 9.389], [-1.153, 0.489, 9.389], [-10.728, 0.489, 9.389], [-7.066, 1.908, 9.929], [-2.279, 1.908, 9.929], [-11.854, 1.908, 9.929], [-7.326, 5.692, 10.097], [-2.522, 5.681, 10.125], [-12.171, 5.746, 10.252], [-8.404, 4.232, 10.624], [-3.665, 4.26, 10.65], [-13.19, 4.248, 10.762], [-5.5, 2.385, 11.261], [-0.672, 2.329, 11.292], [-10.27, 2.396, 11.298], [-7.958, 7.047, 11.283], [-3.194, 7.087, 11.2], [-12.76, 7.054, 11.519], [-6.011, 5.268, 11.74], [-1.274, 5.224, 11.764], [-10.656, 5.356, 11.726], [-4.915, 3.846, 12.33], [-0.218, 3.79, 12.394], [-9.661, 3.871, 12.33], [-9.435, 7.604, 12.606], [-4.648, 7.391, 12.612], [-14.057, 7.568, 13.127], [-8.141, 1.342, 13.055], [-3.326, 1.221, 12.957], [-13.106, 1.566, 13.336], [-6.548, 3.422, 13.638], [-1.785, 3.33, 13.675], [-11.301, 3.603, 13.579], [-8.832, 6.265, 13.809], [-4.074, 6.036, 13.696], [-13.343, 6.544, 14.53], [-5.55, 0.673, 14.517], [-1.138, 0.668, 14.738], [-10.655, 0.686, 14.326], [-7.041, 1.925, 14.709], [-2.621, 1.9, 14.644], [-11.697, 2.26, 14.889], [-8.087, 8.522, 16.796], [-6.209, 6.603, 16.769], [-10.827, 7.799, 16.513], [-8.966, 6.336, 15.764], [-7.946, 4.532, 16.811], [-6.087, 10.465, 16.88], [-15.024, 8.642, 16.76], [-13.278, 6.735, 16.64], [-11.246, 5.044, 16.678], [-9.939, 10.406, 16.751], [-18.739, 8.469, 16.383], [-16.877, 6.641, 16.795], [-15.084, 4.779, 16.793], [-13.214, 10.582, 16.786], [-18.72, 4.778, 16.807], [-16.91, 10.552, 16.889], [-7.941, 10.432, 18.727], [-6.123, 8.545, 18.663], [-11.532, 10.506, 18.769], [-9.78, 8.591, 18.746], [-7.989, 6.662, 18.655], [-6.156, 4.783, 18.712], [-15.07, 10.471, 18.687], [-13.263, 8.575, 18.632], [-11.501, 6.668, 18.68], [-9.722, 4.736, 18.71], [-18.7, 10.498, 18.745], [-16.955, 8.568, 18.622], [-15.081, 6.698, 18.669], [-13.284, 4.799, 18.647], [-18.708, 6.67, 18.657], [-16.885, 4.786, 18.711], [-7.928, 8.58, 20.634], [-6.133, 6.673, 20.634], [-11.519, 8.58, 20.634], [-9.723, 6.673, 20.634], [-7.928, 4.765, 20.634], [-6.133, 10.488, 20.634], [-15.109, 8.58, 20.634], [-13.314, 6.673, 20.634], [-11.519, 4.765, 20.634], [-9.723, 10.488, 20.634], [-18.7, 8.58, 20.634], [-16.905, 6.673, 20.634], [-15.109, 4.765, 20.634], [-13.314, 10.488, 20.634], [-18.7, 4.765, 20.634], [-16.905, 10.488, 20.634], [-7.928, 10.488, 22.528], [-6.133, 8.58, 22.528], [-11.519, 10.488, 22.528], [-9.723, 8.58, 22.528], [-7.928, 6.673, 22.528], [-6.133, 4.765, 22.528], [-15.109, 10.488, 22.528], [-13.314, 8.58, 22.528], [-11.519, 6.673, 22.528], [-9.723, 4.765, 22.528], [-18.7, 10.488, 22.528], [-16.905, 8.58, 22.528], [-15.109, 6.673, 22.528], [-13.314, 4.765, 22.528], [-18.7, 6.673, 22.528], [-16.905, 4.765, 22.528]]}, "structure_relaxed_by_DFT": {"cell_angstrom": [[0.0, 7.63, 0.0], [-14.363, 0.0, 0.0], [0.0, 0.0, 28.028]], "elements": ["Te", "Te", "Te", "O", "O", "O", "O", "O", "O", "O", "O", "O", "O", "O", "O", "Te", "Te", "Te", "Te", "Te", "Te", "O", "O", "O", "O", "O", "O", "O", "O", "O", "O", "O", "O", "Te", "Te", "Te", "Te", "Te", "Te", "O", "O", "O", "O", "O", "O", "O", "O", "O", "O", "O", "O", "Te", "Te", "Te", "Te", "Te", "Te", "O", "O", "O", "O", "O", "O", "O", "O", "O", "O", "O", "O", "Te", "Te", "Te", "Rh", "Rh", "Rh", "Rh", "Rh", "Rh", "Rh", "Rh", "Rh", "Rh", "Rh", "Rh", "Rh", "Rh", "Rh", "Rh", "Rh", "Rh", "Rh", "Rh", "Rh", "Rh", "Rh", "Rh", "Rh", "Rh", "Rh", "Rh", "Rh", "Rh", "Rh", "Rh", "Rh", "Rh", "Rh", "Rh", "Rh", "Rh", "Rh", "Rh", "Rh", "Rh", "Rh", "Rh", "Rh", "Rh", "Rh", "Rh", "Rh", "Rh", "Rh", "Rh", "Rh", "Rh", "Rh", "Rh", "Rh", "Rh", "Rh", "Rh", "Rh", "Rh", "Rh", "Rh"], "positions_angstrom": [[-7.308, 5.615, 5.5], [-2.52, 5.615, 5.5], [-12.095, 5.615, 5.5], [-8.778, 4.493, 5.656], [-3.99, 4.493, 5.656], [-13.566, 4.493, 5.656], [-5.55, 2.267, 6.436], [-0.762, 2.267, 6.436], [-10.338, 2.267, 6.436], [-7.94, 7.189, 6.24], [-3.152, 7.189, 6.24], [-12.727, 7.189, 6.24], [-6.291, 5.097, 7.035], [-1.504, 5.097, 7.035], [-11.079, 5.097, 7.035], [-4.956, 3.647, 7.432], [-0.168, 3.647, 7.432], [-9.743, 3.647, 7.432], [-9.478, 0.07, 7.74], [-4.69, 0.07, 7.74], [-14.266, 0.07, 7.74], [-8.326, 1.454, 8.291], [-3.539, 1.454, 8.291], [-13.114, 1.454, 8.291], [-6.445, 3.333, 8.88], [-1.657, 3.333, 8.88], [-11.232, 3.333, 8.88], [-8.85, 6.246, 8.774], [-4.062, 6.246, 8.774], [-13.637, 6.246, 8.774], [-5.94, 0.489, 9.389], [-1.153, 0.489, 9.389], [-10.728, 0.489, 9.389], [-7.066, 1.908, 9.929], [-2.279, 1.908, 9.929], [-11.854, 1.908, 9.929], [-7.296, 5.7, 10.048], [-2.495, 5.662, 10.102], [-12.125, 5.729, 10.167], [-8.347, 4.238, 10.613], [-3.608, 4.227, 10.64], [-13.141, 4.251, 10.723], [-5.452, 2.362, 11.175], [-0.619, 2.341, 11.191], [-10.201, 2.398, 11.197], [-7.905, 7.056, 11.222], [-3.162, 7.031, 11.22], [-12.68, 7.056, 11.439], [-5.945, 5.257, 11.678], [-1.2, 5.226, 11.691], [-10.598, 5.368, 11.574], [-4.912, 3.795, 12.273], [-0.174, 3.772, 12.328], [-9.657, 3.88, 12.25], [-9.478, 7.626, 12.447], [-4.664, 7.327, 12.567], [-14.057, 7.579, 12.917], [-8.157, 1.333, 12.913], [-3.461, 1.264, 12.848], [-13.175, 1.578, 13.242], [-6.589, 3.347, 13.453], [-1.816, 3.268, 13.467], [-11.408, 3.613, 13.299], [-8.905, 6.255, 13.619], [-4.036, 6.082, 13.74], [-13.368, 6.512, 14.292], [-5.649, 0.593, 14.412], [-1.256, 0.542, 14.522], [-10.707, 0.746, 14.068], [-7.121, 1.883, 14.541], [-2.634, 1.877, 14.473], [-11.676, 2.37, 14.722], [-8.177, 8.395, 16.501], [-6.164, 6.684, 16.548], [-10.92, 7.95, 16.287], [-9.375, 6.194, 15.513], [-7.946, 4.716, 16.613], [-6.158, 10.524, 16.617], [-15.045, 8.651, 16.524], [-13.303, 6.762, 16.368], [-11.424, 4.933, 16.53], [-9.82, 10.473, 16.474], [-18.738, 8.613, 16.214], [-16.923, 6.667, 16.509], [-15.084, 4.833, 16.551], [-13.315, 10.587, 16.508], [-18.744, 4.803, 16.538], [-16.908, 10.618, 16.638], [-7.969, 10.498, 18.452], [-6.152, 8.595, 18.417], [-11.536, 10.552, 18.442], [-9.786, 8.641, 18.512], [-7.983, 6.706, 18.441], [-6.155, 4.833, 18.453], [-15.095, 10.523, 18.447], [-13.289, 8.629, 18.4], [-11.536, 6.714, 18.429], [-9.752, 4.803, 18.468], [-18.73, 10.537, 18.468], [-16.967, 8.613, 18.363], [-15.103, 6.741, 18.403], [-13.31, 4.831, 18.432], [-18.714, 6.721, 18.423], [-16.908, 4.837, 18.448], [-7.948, 8.622, 20.377], [-6.153, 6.715, 20.377], [-11.539, 8.622, 20.377], [-9.744, 6.715, 20.377], [-7.948, 4.807, 20.377], [-6.153, 10.53, 20.377], [-15.13, 8.622, 20.377], [-13.334, 6.715, 20.377], [-11.539, 4.807, 20.377], [-9.744, 10.53, 20.377], [-18.72, 8.622, 20.377], [-16.925, 6.715, 20.377], [-15.13, 4.807, 20.377], [-13.334, 10.53, 20.377], [-18.72, 4.807, 20.377], [-16.925, 10.53, 20.377], [-7.948, 10.53, 22.271], [-6.153, 8.622, 22.271], [-11.539, 10.53, 22.271], [-9.744, 8.622, 22.271], [-7.948, 6.715, 22.271], [-6.153, 4.807, 22.271], [-15.13, 10.53, 22.271], [-13.334, 8.622, 22.271], [-11.539, 6.715, 22.271], [-9.744, 4.807, 22.271], [-18.72, 10.53, 22.271], [-16.925, 8.622, 22.271], [-15.13, 6.715, 22.271], [-13.334, 4.807, 22.271], [-18.72, 6.715, 22.271], [-16.925, 4.807, 22.271]]}, "notes_on_the_results": {"warnings": ["By PET-MAD's energies of known phases, these two would react, by 0.11 eV an atom. This is their contact before any new phase has grown."]}, "run_times": ["search of a film's placings with PET-MAD (136 atoms): 225 s on 16 vCPUs (AMD EPYC).", "r²SCAN+rVV10 relaxation of a slab, 5 runs (64 to 136 atoms): 24 to 1,240 s each on 16 vCPUs (AMD EPYC, Intel Xeon).", "r²SCAN+rVV10 levels of a slab (136 atoms): 76 s on 16 vCPUs (AMD EPYC)."]}